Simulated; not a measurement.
{"formula": "RbIn2UBr8", "space_group": "P2/m", "property": "Bader charges", "method": {"name": "r²SCAN+rVV10, with Bader's analysis of the density", "program": "our DFT code", "known_error": "In our tests on over 100 crystals, our DFT code's and VASP's mean charges of an element differed by 0.01 e in the median, and by about 0.3 e at most, in perchlorates, where our DFT code's match a calculation with all the electrons."}, "notes": ["A Bader charge is not an oxidation state: in a salt it's usually smaller, and in an alloy it also counts how the atoms share the space.", "Our own script averages the atoms' charges, and gives any maximum of the density on a bond between two like atoms of a non-metal or metalloid to those atoms.", "Electrons between the atoms, as in an electride, count as an atom's unless the density has a maximum there.", "The values leave out spin–orbit coupling.", "The remaining notes are on the crystal's structure and ground state.", "A partly filled 5f shell has several states in r²SCAN, and a calculation can end in one that is up to 0.1 eV per atom above the lowest, with another gap and another ranking of the magnetic orders.", "The ground state's moments on uranium are the spins alone, without the orbital moments that spin–orbit coupling brings. The real moments on uranium, and their order, may be quite different, or they may vanish.", "r²SCAN+rVV10 can give a metal moments that are too large, or that the real one lacks, and can choose the wrong order."], "caution": "The crystal's structure or ground state is in some doubt; see the notes after the results.", "structure": {"cell": {"a": 6.76, "b": 9.289, "c": 7.086, "beta": 90.86}, "sites": [["Rb", "1a", 0, 0, 0], ["In", "2l", 0.5, 0.2426, 0.5], ["U", "1b", 0, 0.5, 0], ["Br", "2m", 0.2714, 0, 0.6168], ["Br", "2n", 0.2259, 0.5, 0.6741], ["Br", "4o", 0.2575, 0.2889, 0.1398]], "relaxed_in": "r²SCAN+rVV10", "starting_structure": "a calculated one from the Alexandria database"}, "values": {"mean_charges_e": {"Rb": 0.85, "In": 0.95, "U": 2.18, "Br": -0.62}, "mean_basin_volumes_Å3": {"Rb": 28.3, "In": 26.1, "U": 20.5, "Br": 41.1}}, "ground_state": {"method": "r²SCAN+rVV10", "program": "our DFT code", "energy_above_hull_meV_per_atom": 144, "magnetic_order": "antiferromagnetic"}, "notes_on_the_results": {"notes": ["The basins leave out 3% of the cell, where the density is under 0.001 electrons per bohr³.", "The remaining notes are on the crystal's structure and ground state.", "The crystal's strongest bonds, judged by their lengths, formed layers before its relaxation, and now form a three-dimensional network.", "r²SCAN puts the filled 5f levels of uranium too high and the empty ones too low, which can close a gap. Such salts are usually insulators, so the real crystal may well have a gap."]}, "run_times": {"this_property": ["Our DFT code, r²SCAN+rVV10 single point with Bader charges (24 atoms, 108 k-points, spin-polarised): 24 min on 16 vCPUs (Intel Xeon)."]}}